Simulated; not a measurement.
{"formula": "Ba(OH)Br", "space_group": "Pnma", "property": "point defect", "of": {"defect": "Fe on Ba's site"}, "method": {"name": "r²SCAN supercell at one k-point, searched from several starting structures in PBEsol, corrected for its size, and set against HSE06's band edges", "program": "VASP 6.6.1, with our DFT code for the band edges and the permittivity, and pydefect 0.10.1 for the correction", "known_error": "Twenty-nine levels of Ti to Cu, nearly all in tetrahedral semiconductors, were 0.2 eV from measured ones on average, but both in gaps of over 3.5 eV were 0.8 too high; formation energies were 0.5 eV off for Schottky and Frenkel pairs, nearly all in halides, and a like calculation of neutral oxygen vacancies was 0.8 eV off."}, "notes": ["Charges from +4 to −2 were calculated, in a supercell of 64 atoms whose images lie 11.6 Å apart. There, at one mean-value k-point, away from Γ, VASP relaxed 37 defect structures with PBEsol, and then, with r²SCAN, the best at each charge that the defect held. A relaxation stops, often at its first step in the second functional, once it is predicted to gain under 4 meV more in the first or 8 meV in the second, and that gain is counted. One that runs out of steps may have up to 50 meV left. The size correction (after Kumagai and Oba) uses a static permittivity of 7.3 to 12.3 by axis.", "An electron that might trap itself beside it wasn't sought. Only the nearest neighbours are listed, so longer bonds may be left out.", "The remaining notes are on the crystal's structure and ground state.", "The gap in r²SCAN is typically 20 to 30% too narrow, by our tests."], "caution": "Some of these results are doubtful; see the notes after them.", "structure": {"cell": {"a": 7.606, "b": 4.391, "c": 10.523}, "sites": [["Ba", "4c", 0.1966, 0.25, 0.0919], ["O", "4c", 0.3612, 0.25, 0.4624], ["H", "4c", 0.2645, 0.25, 0.4032], ["Br", "4c", 0.4654, 0.25, 0.8227]], "relaxed_in": "r²SCAN", "starting_structure": "a calculated one from the Materials Project"}, "values": {"stable_charges": null, "transition_levels": null, "formation_energy_with_fermi_level_at_valence_band_top_eV": null, "formation_energy_with_fermi_level_in_mid_gap_eV": null}, "ground_state": {"method": "r²SCAN", "program": "our DFT code", "energy_above_hull_meV_per_atom": 0, "magnetic_order": "none"}, "notes_on_the_results": {"notes": ["The band edges are HSE06's, by our DFT code, 5.7 eV apart. Aligned by the mean electrostatic potential, HSE06's valence-band top lies 0.63 eV below r²SCAN's, and its conduction-band bottom 0.12 eV above r²SCAN's, whose gap is 5.00 eV with the supercell's settings. Unless it is said below, a deep level stays put while those edges move, so its depth changes by that edge's shift.", "The defect's levels aren't settled, since at a charge of +2 and −1 a run didn't finish or didn't settle, and at a charge of +4 the whole cell rearranged. Started from the same rearrangement, the perfect supercell gains nothing that matters in PBEsol, so the rearrangement is the defect's own, and reaches too far for this cell.", "The study goes on without counting those runs of the defect, so none of the numbers below is settled. As the Fermi level rises through the gap, the defect's charge goes from +1 to 0, then −1. (+1/0) lies 2.02 eV above the valence-band top and 3.73 eV below the conduction-band bottom. (0/−1) lies 5.64 eV above the valence-band top and 0.11 eV below the conduction-band bottom.", "At a charge of 0, with four unpaired electrons and 93% of the atoms' spin on one Fe, it has 3 O at 1.94 to 1.98 Å, 2 H at 2.45 Å and 1 Br at 2.75 Å, where Ba had 3 O at 2.62 Å, 2 H at 2.98 Å and 5 Br at 3.50 Å (of which 4 Br are now 4.35 to 4.53 Å away), and lies 1.4 Å off the site, and one H atom has moved 1.2 Å towards the defect's site. At a charge of −1, with one unpaired electron and 94% of the atoms' spin on one Fe, it has 3 O at 1.99 to 2.05 Å, 2 H at 2.43 Å and 1 Br at 2.66 Å, where Ba had 3 O at 2.62 Å, 2 H at 2.98 Å and 5 Br at 3.50 Å (of which 4 Br are now 4.51 to 4.75 Å away), and lies 1.6 Å off the site, and one H atom has moved 1.6 Å towards the defect's site. At a charge of +1, with five unpaired electrons and 85% of the atoms' spin on one Fe, it has 3 O at 1.91 to 1.94 Å, 2 H at 2.46 Å and 2 Br at 2.55 to 2.63 Å, where Ba had 3 O at 2.62 Å, 2 H at 2.98 Å and 5 Br at 3.50 Å (of which 4 Br are now 4.68 to 4.90 Å away), and lies 1.9 Å off the site, and one H atom has moved 1.4 Å towards the defect's site.", "Formation energy, not settled: 1.23 eV with the Fermi level in mid-gap (−0.78 eV at the valence-band top and 1.13 eV at the conduction-band bottom), under the conditions of growth that favour the defect most, with chemical potentials, counted from the elements at 0 K, of −1.45 eV for Fe and −4.96 eV for Ba, in equilibrium with H₂ gas at 1000 K and 1 bar, solid BaBr₂ from the Materials Project, solid BaFe₄O₇ from the Materials Project and solid BaBr₂·H₂O (structure by analogy). Where the energy is below zero, the defect would form until it had moved the Fermi level.", "At a charge of +1 the defect can capture an electron from the conduction-band bottom, which frees 3.73 eV. Its luminescence isn't settled, since its levels aren't, so these numbers are only for information. The atoms then move, by 7.1 amu^½ Å in mass-weighted distance, and give 0.99 eV to phonons, so the emission peaks at 2.74 eV. Of that relaxation, 0.36 eV is the correction for the cell's size, mostly for the ions' polarisation beyond it. The motion and its forces are only those within the cell. By the forces that set off that motion, the phonons' mean energy is 45 meV, and so the Huang–Rhys factor is 22. That makes the band 0.50 eV wide at half its height in the cold, and 0.59 eV at 300 K. The two states' parabolas cross 1.9 eV up, which is the classical barrier to capture without light. Any error in HSE06's gap passes into these energies.", "At a charge of +4, +3, +2, +1, 0, −1 and −2 at least one starting structure didn't settle, or rearranged the whole cell, and is left out. Where Fe has a partly filled d or f shell, its levels are less sure, since r²SCAN misplaces such a shell. The spin isn't settled, since with three unpaired electrons the charge of +1 lies only about 0.10 eV higher than with five. At a charge of −2 a state with four unpaired electrons lay lowest in PBEsol, but had some of its charge in a band. So the one that was kept, with two unpaired electrons, may be an excited state, and that charge more stable than it seems."]}, "run_times": {"this_property": ["Our DFT code, r²SCAN single point (16 atoms, 36 k-points): 8 s on 4 vCPUs (AMD EPYC).", "Our DFT code, HSE06 single point (16 atoms, 20 k-points): 41 s on 16 vCPUs (AMD EPYC).", "Our DFT code, r²SCAN single point with band energies (16 atoms, 72 k-points, bands at 4 k-points): 14 s on 4 vCPUs (AMD EPYC).", "Our DFT code, r²SCAN DFPT Γ-point phonons, permittivity and Born charges with their ground state (16 atoms, 36 k-points, further k-points of its own for the field's response): 35 s on 16 vCPUs (AMD EPYC).", "pydefect, finite-size charge corrections, 36 runs: 1 to 5 s each on 4 vCPUs, summing to 91 s.", "Its runs, timed or not, include those on the perfect crystal, and any on an element, but not those behind its hull of competing phases."]}}